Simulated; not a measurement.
{"formula": "LaMgNiZn2", "space_group": "Imm2", "property": "electric field gradients and quadrupole couplings", "method": {"name": "r²SCAN", "program": "our DFT code", "known_error": "In our tests on 74 crystals, 83 quadrupole couplings of various elements lay typically 10% from the measured ones, and within 25% four times in five, though small ones can be far off."}, "notes": ["The gradients are for atoms at rest. Vzz is the tensor's principal value of largest size. A coupling is the size of eQVzz/h, for the isotope's tabulated quadrupole moment Q (Stone, IAEA, INDC(NDS)-0833, 2021). A site's number counts its element's sites in the structure's order.", "The gradient at Ni is less sure than the known error says. In our repeats of gradients over 0.3 × 10²¹ V/m² that passed our other checks, our DFT code's and VASP's sizes differed by over a quarter at 17 of 48 sites of Ni and 12 of 44 of Ir, against 4% of all others."], "caution": "Some of these results are doubtful; see the notes after them.", "values": {"sites": {"La": {"Vzz_1e21_V_per_m2": 4.41, "asymmetry": 0.57, "Vzz_axis": "along c", "isotope": "139La", "quadrupole_coupling_size_MHz": 22.0, "highest_NQR_line_MHz": 4.55}, "Mg": {"Vzz_1e21_V_per_m2": -0.82, "asymmetry": 0.09, "isotope": "25Mg", "quadrupole_coupling_size_MHz": 3.94, "highest_NQR_line_MHz": 1.18}, "Ni": {"Vzz_1e21_V_per_m2": -5.39, "asymmetry": 0.56, "isotope": "61Ni", "quadrupole_coupling_size_MHz": 21.1, "highest_NQR_line_MHz": 11.1}, "Zn1": {"Vzz_1e21_V_per_m2": -5.14, "asymmetry": 0.13, "isotope": "67Zn", "quadrupole_coupling_size_MHz": 15.2, "highest_NQR_line_MHz": 4.53}, "Zn2": {"Vzz_1e21_V_per_m2": -3.03, "asymmetry": 0.75, "isotope": "67Zn", "quadrupole_coupling_size_MHz": 8.93, "highest_NQR_line_MHz": 2.46}}}, "structure": {"cell": {"a": 3.937, "b": 4.087, "c": 12.079}, "sites": [["La", "2a", 0, 0, 0], ["Mg", "2b", 0, 0.5, 0.2343], ["Ni", "2a", 0, 0, 0.5879], ["Zn", "2a", 0, 0, 0.382], ["Zn", "2b", 0, 0.5, 0.7277]], "relaxed_in": "r²SCAN", "starting_structure": "a calculated one from the Alexandria database"}, "ground_state": {"method": "r²SCAN", "program": "our DFT code", "energy_above_hull_meV_per_atom": 67, "magnetic_order": "none"}, "notes_on_the_results": {"notes": ["At Mg, Ni, Zn1 and Zn2, a coarser mesh of k-points may change the gradient by up to a quarter, or by 0.04 × 10²¹ V/m² where it is small."]}, "run_times": {"this_property": ["Our DFT code, r²SCAN single point with electric field gradients (5 atoms, 3,969 k-points): 30 s on 16 vCPUs (AMD EPYC).", "Our DFT code, r²SCAN single point with electric field gradients (5 atoms, 1,920 k-points): 40 s on 4 vCPUs (AMD EPYC).", "Together these used 11 vCPU-minutes."]}}